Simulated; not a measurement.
{"formula": "Mg2ZnS3", "space_group": "Cc", "property": "spin–orbit splittings at the band edges", "method": {"name": "r²SCAN with spin–orbit coupling", "program": "dft", "known_error": "In our tests on 11 semiconductors with no atom heavier than tellurium, r²SCAN's split-off energies were typically 5% under the measured ones (in Carrier and Wei, arXiv:cond-mat/0403409), while its gaps are usually too narrow, and its spin splittings have had only one test against measurement (Sakano et al., arXiv:1205.3005)."}, "notes": ["The bands, and so the gap, were made self-consistent with spin–orbit coupling, with no atom moved.", "The remaining notes are on the crystal's structure and ground state.", "The gap in r²SCAN is typically 20 to 30% too narrow, by our tests."], "values": {"r²SCAN_gap_without_the_coupling_eV": 3.6, "r²SCAN_gap_with_the_coupling_eV": 3.58, "valence_top_at": "Γ", "conduction_bottom_at": "Γ", "valence_split_off_energy_eV": 0.07, "valence_spin_splitting_meV": 0, "valence_spin_splitting_coefficient_α_eV_Å": "under 0.05", "conduction_spin_splitting_meV": 0, "conduction_spin_splitting_coefficient_α_eV_Å": "under 0.05"}, "structure": {"cell": {"a": 6.821, "b": 11.833, "c": 6.812, "beta": 109.32}, "sites": [["Mg", "4a", 0, 0.0836, 0], ["Mg", "4a", 0.0009, 0.2529, 0.5003], ["Zn", "4a", 0.0016, 0.4187, 0.0015], ["S", "4a", 0.366, 0.4156, 0.1201], ["S", "4a", 0.3794, 0.2439, 0.621], ["S", "4a", 0.3815, 0.0776, 0.1346]], "relaxed_in": "r²SCAN", "starting_structure": "a calculated one from the Alexandria database"}, "ground_state": {"method": "r²SCAN", "program": "dft", "energy_above_hull_meV_per_atom": 31, "magnetic_order": "none"}, "notes_on_the_results": {"notes": ["Without the coupling, the valence edge at Γ has three levels within 19 meV. With it, the second pair of levels there lies 11 meV lower than the first, and the third 76 meV lower. That fits one threefold level which the crystal field has split, with a split-off energy of 70 meV, though the levels' orbitals weren't examined.", "Without the coupling, the conduction edge isn't a threefold level that lies clear of the other bands, so it gets no split-off energy.", "Spins at the valence edge: the band's two branches lie within 1 meV of each other. Near Γ they have no splitting that is linear in k, or one with a coefficient under 0.05 eV Å.", "Spins at the conduction edge: the band's two branches lie within 1 meV of each other. Near Γ they have no splitting that is linear in k, or one with a coefficient under 0.05 eV Å."]}, "run_times": {"this_property": ["r²SCAN+SOC single point with band energies (12 atoms, 36 k-points, with a search for the band edges): 3.7 min on 16 vCPUs (AMD EPYC)."]}}